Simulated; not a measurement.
{"formula": "Fe2GeSi", "space_group": "P4/mmm", "property": "magnetic ground state among collinear orders", "method": {"name": "r²SCAN", "program": "dft", "known_error": "On metals of V to Ni other than oxides and halides in our tests, it told rightly whether a magnet has a net moment or is an antiferromagnet in 82 of 96, made strong magnets' net moments 14% too large on average, and gave moments to 13 of 22 that have no magnetic order. Its competing phases and elements may have used one too. Put on one zero, their energies agreed within 0.13 meV per atom in nine of ten, but about one magnetic run in fifty ended in another state."}, "notes": ["r²SCAN puts the magnetic metals Cr, Fe and Co too low in energy beside many of their compounds, so one that has been made can seem unstable, most of all where that element is among its competing phases.", "This is the lowest state found from 18 collinear starts."], "values": {"magnetic_order": "none", "kind_of_order_is_decided_in_this_method": true, "net_moment_μB_per_formula_unit": 0.0}, "measured": ["Measured on FeSi0.5Ge0.5 (alloy, cubic FeSi type, P213): saturation moment per atom 0.1 μB (polycrystal, 5 K, spontaneous moment, SQUID magnetometry).", "Measured on FeSi0.5Ge0.5 (alloy, P213): saturation moment per atom 0.1 μB (polycrystal, spontaneous moment)."], "structure": {"cell": {"a": 2.789, "c": 5.61}, "sites": [["Fe", "2g", 0, 0, 0.2593], ["Ge", "1c", 0.5, 0.5, 0], ["Si", "1d", 0.5, 0.5, 0.5]], "relaxed_in": "r²SCAN", "starting_structure": "a calculated one from the Alexandria database"}, "ground_state": {"method": "r²SCAN", "program": "dft", "energy_above_hull_meV_per_atom": 231}}